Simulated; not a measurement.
{"defect": "a vacancy of O", "place": "4.1 Å into the amorphous GeO₂ from interface 1, Ge(001) under GeO₂", "stack": "GeO₂ on Ge(001)", "series": ["the O vacancy in a stack of GeO₂ on Ge(001), by its depth at interface 1, Ge(001) under GeO₂"], "model": "The clean cell has 193 atoms and is 11.4 × 11.4 Å in the plane. It repeats 18 Å of Ge and 11 Å of amorphous GeO₂, with no vacuum. In the plane the Ge has r²SCAN's lattice constant (a = 5.677 Å). The film is one small, fully bonded network of about 3.6 g/cm³, which stands in for the glass. The channel's atoms with one, two and three bonds to O number 4, 4 and 0 at interface 1, and 1, 4 and 3 at interface 2. The cell is one of 48 networks that were annealed by switching bonds under a model of springs, with six H atoms on chosen sorts of site. The learned potential PET-MAD relaxed the lowest, and r²SCAN chose among eight for a low energy, a clean gap, a small field in the channel and a usual density. The cell was aged until 47 anneals and pushes with PET-MAD proposed nothing that r²SCAN put 0.01 eV lower. r²SCAN then relaxed its atoms and its period. A real interface has many local structures, and this is only one.", "method": "Plane-wave PAW DFT in our DFT code, with waves that fade out about a cutoff of 510 eV and end at 561, the one k-point (¼, ¼, ¼) and 0.01 eV of Gaussian smearing. The meta-GGA r²SCAN and the screened hybrid HSE06 each relaxed all the atoms, at a fixed lattice. The learned potential PET-MAD, which knows no charge, relaxed 48 starts near this site and proposed 18 forms. Rough neutral single points, and then the relaxed states' orbitals, suggested which charges could be stable with the Fermi level between about -1.6 and 1.8 eV on HSE06's scale below. No charge past ±4 was tried, nor past ±2 in a cell that differs from the clean one only by an O atom or an added H. r²SCAN relaxed the likeliest forms, and some that were built by rule, with the charge +2, +1 or 0. In each charge that it held, it also relaxed any new form among the lowest two that another learned potential found from those forms and 32 or more distortions. That search had two rounds, whose starts and forms are counted together, repeats included. The second had more and other distortions, and handed up to twice as many forms to r²SCAN. HSE06 relaxed the lowest of them and further starts, with the charge 0. Each charge's lowest state was then solved again, in every functional, with a free spin and a search for lower electronic states. A charge counts only if it stays at the defect. Its periodic images are removed by this study's own solution of Komsa and Pasquarello's model, with a Gaussian charge and a fitted dipole between layers of calculated permittivity, lined up at the far atoms. As a check, HSE06 relaxed each state again in a cell of twice the area, without that search. A layer's band edges are calculated apart, in the same functional on a k-mesh, and lined up by the potential at its inner atoms. They are the bulk material's, and lack a thin layer's confinement, though a monolayer's are those of the lone sheet. A crystal's have r²SCAN's shift from spin–orbit coupling, which nothing else has, and a glass's lie in the tails of its bands. No energy has vibrations or temperature.", "known_errors": "Against 10 measured levels of dangling bonds at Si and SiC under SiO₂, HSE06 was 0.58 eV off on average (28% of the gap). That failed our check, as it did no better between like cases than predicting no change. On Si its +1/0 levels were on average 0.31 eV too low (28%), and its 0/−1 levels 0.13 eV too high (12%). On SiC those of a C adatom over a second-layer C, which may not be the measured centre, were 2.01 eV too high (62%). Against 46 measured levels of main-group defects in bulk crystals, placed in the middle of such stacks' channels, HSE06 gave a value for 43, and was 0.13 eV off on average (7% of the gap). That missed our marks, but beat predicting no change between like cases. Against 24 measured levels of transition metals placed likewise, HSE06 was 0.18 eV off on average (13% of the gap). That passed our check. Against 9 measured levels in insulators, which are less surely assigned, HSE06 gave a value for 7, and was 0.54 eV off on average (8% of the insulator's calculated gap), mostly too low. That missed our marks, but beat predicting no change between like cases. Against 36 measured valence offsets at insulators, HSE06 was 0.73 eV off on average (36% of their size), mostly too low. That missed our marks, but beat predicting no change between like cases. HSE06's isotropic hyperfine couplings were a median of 22% from 9 measured ones. That missed our marks, but beat predicting no change between like cases. This stack's HSE06 barrier for holes from Ge into amorphous GeO₂, as a mean over its interfaces, is 0.64 eV (16%) under the median of 3 laboratories' measurements, which span 0.9 eV. A 4×4 k-mesh moved r²SCAN's formation energies of seven defects by up to 0.03 eV (about 1%) in a stack on Si that is 12 Å wide, and a Si vacancy's by 0.18 eV (about 5%) in one of 11 Å. The search for forms had one round unless the method says two, and it can miss a lower one, above all in a glass. After one round, a harder search put some charge over 0.1 eV lower in r²SCAN in 18 of 70 random defects, by 0.55 eV on average (19% of those formation energies) and up to 1.3. After two, a third round did so in 8 of 50 others, by 0.47 eV on average (23% of those formation energies) and up to 1.0. A state with fewer than two unpaired electrons had our DFT code's light search for lower electronic states, and its standard one lowered none of 180 such states. In 139 defects, VASP's r²SCAN levels on the same structures differed by 0.02 eV on average (0.8% of the first layer's HSE06 gap).", "notes": ["Other charges were tried only in r²SCAN, which gave none that HSE06 took up. This cell can't show a shallow level.", "The defect may have further levels in its own layer's wider gap, since a charge whose orbital lies in the bands of Ge can't be kept on it here."], "conventions": "Edges, levels and orbitals count from each functional's own valence edge of Ge, where that layer comes nearest to the defect. A formation energy has the Fermi level there, and exchanges atoms with O₂ molecules. Atoms keep their numbers in the clean stack. The near atoms' places count from the defect's centre, with z across the layers. Each is at its periodic image nearest that, so a bond may cross the cell's edge. An IAO charge is an atom's charge in our DFT code's intrinsic atomic orbitals.", "the_site_in_the_clean_stack_in_HSE06": {"atoms": [{"atom": "O172", "bonds_angstrom": ["Ge 1.734", "Ge 1.737"], "bond_angles_degrees": [127.6], "iao_charge": -0.82}], "distances_between_its_neighbours_angstrom": [3.12]}, "band_edges_eV": {"HSE06": {"Ge": {"valence": 0.0, "conduction": 0.67}, "amorphous GeO₂": {"valence": -3.43, "conduction": 1.75}}, "HISS": {"Ge": {"valence": 0.0, "conduction": 0.93}, "amorphous GeO₂": {"valence": -3.93, "conduction": 2.35}}, "TASK": {"Ge": {"valence": 0.0, "conduction": 0.73}, "amorphous GeO₂": {"valence": -3.02, "conduction": 2.21}}, "r²SCAN": {"Ge": {"valence": 0.0, "conduction": 0.26}, "amorphous GeO₂": {"valence": -2.75, "conduction": 1.19}}, "G₀W₀ from HSE06, in the bulk crystal, on HSE06's scale, with no like correction to the defect's levels": {"known_error": "G₀W₀'s edges aren't shown to be better than the hybrids'.", "Ge": {"valence": -0.51, "conduction": 0.27}}}, "lowest held charges as the Fermi level rises through the gap of Ge": {"HSE06": ["0"], "HISS": ["0"], "TASK": ["0"], "r²SCAN": ["0"]}, "charge_states": [{"charge": "0", "formation_energy_eV": {"HSE06": 3.15, "HISS": 3.49, "r²SCAN": 3.21}, "in_HSE06": {"net_spin_moment_mu_B": 0, "atoms": [{"atom": "Ge118", "bonds_angstrom": {"O134": 1.738, "O135": 1.757, "O139": 1.763, "Ge124": 2.497}, "bond_angles_degrees": [96.1, 101.4, 106.5, 107.2, 118.7, 125.2], "iao_charge": 1.28, "iao_charge_in_the_clean_stack": 1.67}, {"atom": "Ge124", "bonds_angstrom": {"O175": 1.762, "O151": 1.767, "O186": 1.781, "Ge118": 2.497}, "bond_angles_degrees": [95.3, 105.5, 107.5, 110.4, 111.2, 125.7], "iao_charge": 1.26, "iao_charge_in_the_clean_stack": 1.66}], "distances_across_the_defect_angstrom": {"Ge118–Ge124": 2.5}, "new_bonds_angstrom": {"Ge118–Ge124": 2.5}, "largest_move_of_a_host_atom_angstrom": {"within 5 Å": 0.39, "beyond": 0.35}, "included_correction_for_periodic_images_eV": 0.0, "near_atoms_angstrom": {"Ge118": [0.6, 1.15, -0.75], "Ge124": [0.95, -0.53, 1.07], "O175": [-0.33, -1.43, 1.89], "O134": [0.4, 0.59, -2.38], "O135": [-0.55, 2.48, -0.69], "O151": [1.54, 0.64, 2.25], "O186": [2.23, -1.69, 0.63], "O139": [2.2, 1.88, -0.64], "O141": [-2.41, -0.53, -2.24], "O183": [2.02, -1.6, -2.3], "O189": [-2.2, 2.1, 1.82], "O147": [-2.3, -2.66, -0.48], "Ge97": [1.18, -0.56, -3.45], "O188": [-3.31, 1.77, -0.89], "Ge109": [-0.36, -3.06, 2.55], "Ge126": [-2.57, -2.26, -2.15], "Ge114": [-3.6, 2.17, 0.78]}}, "change of HSE06's formation energy in a cell of twice the area, eV": 0.0, "higher_forms_without_the_electronic_search": {"r²SCAN": [{"eV_higher": 0.81, "net_spin_moment_mu_B": 0, "new_bonds_angstrom": {"Ge93–O134": 1.77, "Ge97–Ge118": 2.5, "Ge118–Ge124": 2.52}, "broken_bonds_angstrom": {"Ge93–Ge97": 3.3, "Ge118–O134": 3.26}}]}}], "to_add_to_HSE06's_formation_energies_eV": {"with O from amorphous GeO₂ that is in equilibrium with the element Ge": -2.42}, "charges_tried_and_not_held": {"r²SCAN": {"+2": "a hole lay in the stack's own filled states, wholly or in part", "+1": "a hole lay in the stack's own filled states, wholly or in part"}}, "agreement_of_the_functionals": {"formation_energies_of_one_sign": "1 of 1"}, "run_times": ["r²SCAN relaxation in our DFT code, 14 runs (192 to 193 atoms): 119 to 747 s each on 16 vCPUs (AMD EPYC, AMD EPYC 9755, Intel Xeon).", "search of the defect's forms with the learned potential PET-MAD, 2 runs (192 atoms): 175 to 263 s each on 16 vCPUs (AMD EPYC).", "r²SCAN single point with a search for lower states in our DFT code, 2 runs (192 to 193 atoms): 159 to 184 s each on 16 vCPUs (AMD EPYC).", "r²SCAN rough single points on the proposed forms in our DFT code, 3 runs (192 atoms): 101 to 125 s each on 16 vCPUs (AMD EPYC, Intel Xeon).", "relaxations with a learned potential, and not DFT, 2 runs (192 atoms): 7 to 12 s each on one shared H100.", "HSE06 relaxation in our DFT code, 2 runs (192 to 193 atoms): 276 to 317 s each on 32 vCPUs (AMD EPYC, Intel Xeon).", "HSE06 single point with a search for lower states in our DFT code (193 atoms): 48 s on one H200.", "HSE06 single point with a search for lower states in our DFT code (192 atoms): 1,049 s on 32 vCPUs (AMD EPYC).", "HISS single point with a search for lower states in our DFT code (192 atoms): 1,114 s on 32 vCPUs (Intel Xeon).", "HISS single point with a search for lower states in our DFT code (193 atoms): 60 s on one H200.", "TASK single point with a search for lower states in our DFT code, 2 runs (192 to 193 atoms): 150 to 565 s each on 16 vCPUs (AMD EPYC, Intel Xeon).", "HSE06 relaxation in our DFT code (386 atoms): 55 s on one H200.", "HSE06 relaxation in our DFT code (385 atoms): 44 s on one H100."]}